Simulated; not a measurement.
{"material": "amorphous Ta₀.₈Ba₀.₂O₂.₂ on 4H-SiC", "family": "amorphous insulators on GaN and silicon carbide", "design": {"channel": "4H-SiC", "host": "Ta", "guest": "Ba", "share": 0.2, "nitrogen": 0}, "what": "one periodic stack of amorphous Ta₀.₈Ba₀.₂O₂.₂ and 4H-SiC(0001), with two interfaces", "formula": "Ba6Ta24C120H24O78Si120", "method": "Quenched from the melt with the learned potential PET-MAD, and partly relaxed in r²SCAN with the channel's inner planes held. The barriers use this stack's line-up, HSE06 edges for the channel, and dielectric-dependent PBE0 edges for the vibrating glass. The channel is two mirrored halves, whose backs are capped with hydrogen and face each other across a gap.", "check_against_measurements": {"summary": "Barriers for holes were compared with 18 photoemission values from three groups, mostly of simple oxides on GaN. A change of insulator within one group's values was 0.63 eV off, against 1.03 eV for predicting no change, but among the metal oxides alone it was hardly better than predicting no change. Barriers for electrons failed the same check (1.6 eV off, no better than no change), and oxynitrides, the interface's own dipole and the other properties are unchecked.", "properties": {"barrier for holes": {"bar": "missed, with an error in a change of 0.63 eV, where 0.5 was allowed and predicting no change gives 1.03", "least_change_taken_as_resolved": "0.65 eV"}}, "failed": {"barrier for electrons": "an error in a change of 1.63 eV, against a bar of 0.50 and 1.60 for predicting no change"}}, "known_limit": "Against 12 measured cases on GaN and SiC, ten of this method's conduction edges were within about 0.8 eV, as often high as low. MgO's was about 3 eV too low, and that of an oxide of Al and Ti 1.5 eV too high. So a change in the barrier for electrons between insulators was no better than predicting none.", "caveats": ["By our own rule, a cell is partly crystallised if its cations' strongest Bragg peak is over half a perfect crystal's. Glassy ones have 0.15 to 0.4 of it, and some lie between.", "The hybrid's gaps of these glasses can miss those of real films by about 2 eV either way. Silica's is 9.9 eV against a measured 8.9 (Afanas'ev and Stesmans, 2000), and MgO's barriers on GaN are 2.3 eV for holes and 0.1 for electrons, against a measured 1.2 and 2.8 (Supardan and colleagues, 2019)."], "quench_ps": 13.8, "partly_crystallised": false, "strongest_bragg_peak_of_the_cations": 0.4, "barriers_ev": {"electrons": 0.253, "holes": 2.313}, "r2scan_gap_at_one_k_point_ev": 2.009, "largest_force_left_ev_angstrom": 0.045, "structure_from_learned_potential": {"lattice_angstrom": [[9.228, 5.328, 0.0], [-9.228, 5.328, 0.0], [0.0, 0.0, 46.772]], "sites_fractional": [["Si", 0.9981, 0.5043, 0.585], ["Si", 0.1637, 0.8375, 0.5843], ["Si", 0.9965, 0.002, 0.5858], ["Si", 0.165, 0.3339, 0.5845], ["Si", 0.3307, 0.6644, 0.5859], ["Si", 0.3324, 0.1676, 0.5853], ["Si", 0.4952, 0.4989, 0.5857], ["Si", 0.6667, 0.8379, 0.5875], ["Si", 0.4926, 0.0015, 0.5873], ["Si", 0.664, 0.3367, 0.5838], ["Si", 0.831, 0.6758, 0.5878], ["Si", 0.8305, 0.1786, 0.5874], ["C", 0.1664, 0.6696, 0.5728], ["C", 0.3308, 0.0025, 0.5715], ["C", 0.1652, 0.1669, 0.5726], ["C", 0.3319, 0.5005, 0.5716], ["C", 0.4977, 0.8352, 0.5743], ["C", 0.4971, 0.3351, 0.5719], ["C", 0.662, 0.6684, 0.5734], ["C", 0.8309, 0.0074, 0.5736], ["C", 0.6613, 0.1675, 0.5727], ["C", 0.8313, 0.506, 0.5727], ["C", 0.9965, 0.8358, 0.5719], ["C", 0.9992, 0.3373, 0.5723], ["Si", 0.1668, 0.667, 0.5321], ["Si", 0.3332, 0.0007, 0.5318], ["Si", 0.1663, 0.1661, 0.5321], ["Si", 0.3336, 0.5004, 0.5317], ["Si", 0.4999, 0.8337, 0.5329], ["Si", 0.4994, 0.3337, 0.5317], ["Si", 0.6659, 0.667, 0.5327], ["Si", 0.8326, 0.0016, 0.5328], ["Si", 0.6656, 0.1661, 0.5323], ["Si", 0.8331, 0.5017, 0.5322], ["Si", 0.9989, 0.8335, 0.532], ["Si", 0.9996, 0.3336, 0.532], ["C", 0.1667, 0.5, 0.5187], ["C", 0.3333, 0.8333, 0.5187], ["C", 0.1667, 1.0, 0.5187], ["C", 0.3333, 0.3333, 0.5187], ["C", 0.5, 0.6667, 0.5187], ["C", 0.5, 0.1667, 0.5187], ["C", 0.6667, 0.5, 0.5187], ["C", 0.8333, 0.8333, 0.5187], ["C", 0.6667, 1.0, 0.5187], ["C", 0.8333, 0.3333, 0.5187], ["C", 0.0, 0.6667, 0.5187], ["C", 0.0, 0.1667, 0.5187], ["Si", 0.1667, 0.5, 0.4782], ["Si", 0.3333, 0.8333, 0.4782], ["Si", 0.1667, 1.0, 0.4782], ["Si", 0.3333, 0.3333, 0.4782], ["Si", 0.5, 0.6667, 0.4782], ["Si", 0.5, 0.1667, 0.4782], ["Si", 0.6667, 0.5, 0.4782], ["Si", 0.8333, 0.8333, 0.4782], ["Si", 0.6667, 1.0, 0.4782], ["Si", 0.8333, 0.3333, 0.4782], ["Si", 0.0, 0.6667, 0.4782], ["Si", 0.0, 0.1667, 0.4782], ["C", 0.1667, 0.6667, 0.4648], ["C", 0.3333, 0.0, 0.4648], ["C", 0.1667, 0.1667, 0.4648], ["C", 0.3333, 0.5, 0.4648], ["C", 0.5, 0.8333, 0.4648], ["C", 0.5, 0.3333, 0.4648], ["C", 0.6667, 0.6667, 0.4648], ["C", 0.8333, 0.0, 0.4648], ["C", 0.6667, 0.1667, 0.4648], ["C", 0.8333, 0.5, 0.4648], ["C", 0.0, 0.8333, 0.4648], ["C", 0.0, 0.3333, 0.4648], ["Si", 0.1667, 0.6667, 0.4244], ["Si", 0.3333, 0.0, 0.4244], ["Si", 0.1667, 0.1667, 0.4244], ["Si", 0.3333, 0.5, 0.4244], ["Si", 0.5, 0.8333, 0.4244], ["Si", 0.5, 0.3333, 0.4244], ["Si", 0.6667, 0.6667, 0.4244], ["Si", 0.8333, 0.0, 0.4244], ["Si", 0.6667, 0.1667, 0.4244], ["Si", 0.8333, 0.5, 0.4244], ["Si", 0.0, 0.8333, 0.4244], ["Si", 0.0, 0.3333, 0.4244], ["C", 1.0, 0.5, 0.4111], ["C", 0.1667, 0.8333, 0.4111], ["C", 0.0, 0.0, 0.4111], ["C", 0.1667, 0.3333, 0.4111], ["C", 0.3333, 0.6667, 0.4111], ["C", 0.3333, 0.1667, 0.4111], ["C", 0.5, 0.5, 0.4111], ["C", 0.6667, 0.8333, 0.4111], ["C", 0.5, 1.0, 0.4111], ["C", 0.6667, 0.3333, 0.4111], ["C", 0.8333, 0.6667, 0.4111], ["C", 0.8333, 0.1667, 0.4111], ["Si", 1.0, 0.5, 0.3706], ["Si", 0.1667, 0.8333, 0.3706], ["Si", 0.0, 0.0, 0.3706], ["Si", 0.1667, 0.3333, 0.3706], ["Si", 0.3333, 0.6667, 0.3706], ["Si", 0.3333, 0.1667, 0.3706], ["Si", 0.5, 0.5, 0.3706], ["Si", 0.6667, 0.8333, 0.3706], ["Si", 0.5, 1.0, 0.3706], ["Si", 0.6667, 0.3333, 0.3706], ["Si", 0.8333, 0.6667, 0.3706], ["Si", 0.8333, 0.1667, 0.3706], ["C", 0.1667, 0.6667, 0.3571], ["C", 0.3333, 0.0, 0.3571], ["C", 0.1667, 0.1667, 0.3571], ["C", 0.3333, 0.5, 0.3571], ["C", 0.5, 0.8333, 0.3571], ["C", 0.5, 0.3333, 0.3571], ["C", 0.6667, 0.6667, 0.3571], ["C", 0.8333, 0.0, 0.3571], ["C", 0.6667, 0.1667, 0.3571], ["C", 0.8333, 0.5, 0.3571], ["C", 0.0, 0.8333, 0.3571], ["C", 0.0, 0.3333, 0.3571], ["H", 0.1667, 0.6667, 0.3342], ["H", 0.3333, 0.0, 0.3342], ["H", 0.1667, 0.1667, 0.3342], ["H", 0.3333, 0.5, 0.3342], ["H", 0.5, 0.8333, 0.3342], ["H", 0.5, 0.3333, 0.3342], ["H", 0.6667, 0.6667, 0.3342], ["H", 0.8333, 0.0, 0.3342], ["H", 0.6667, 0.1667, 0.3342], ["H", 0.8333, 0.5, 0.3342], ["H", 0.0, 0.8333, 0.3342], ["H", 0.0, 0.3333, 0.3342], ["Si", 0.9996, 0.5008, 0.9995], ["Si", 0.1695, 0.8348, 0.9991], ["Si", 0.0003, 0.0049, 0.9976], ["Si", 0.1717, 0.3396, 0.9989], ["Si", 0.3374, 0.6701, 0.0021], ["Si", 0.335, 0.1681, 0.9977], ["Si", 0.4998, 0.5027, 0.0], ["Si", 0.6708, 0.8339, 0.0012], ["Si", 0.4994, 0.9992, 0.0002], ["Si", 0.668, 0.3351, 0.9999], ["Si", 0.8334, 0.6657, 0.0007], ["Si", 0.8336, 0.1674, 0.0006], ["C", 0.167, 0.6675, 0.0132], ["C", 0.3336, 0.0007, 0.0132], ["C", 0.1676, 0.1696, 0.0119], ["C", 0.3355, 0.5024, 0.0142], ["C", 0.5046, 0.836, 0.0142], ["C", 0.5011, 0.336, 0.0125], ["C", 0.6675, 0.6666, 0.014], ["C", 0.835, 0.0015, 0.0138], ["C", 0.6661, 0.1672, 0.0131], ["C", 0.8347, 0.5007, 0.014], ["C", 0.002, 0.8362, 0.0116], ["C", 0.0018, 0.335, 0.0126], ["Si", 0.1662, 0.6668, 0.0537], ["Si", 0.3331, 0.0002, 0.0534], ["Si", 0.1666, 0.1671, 0.0528], ["Si", 0.3336, 0.4998, 0.0541], ["Si", 0.5011, 0.8341, 0.0542], ["Si", 0.5, 0.3337, 0.0532], ["Si", 0.6665, 0.6663, 0.0541], ["Si", 0.834, 0.0004, 0.0539], ["Si", 0.6662, 0.1666, 0.0537], ["Si", 0.8336, 0.5001, 0.0539], ["Si", 0.0009, 0.8345, 0.053], ["Si", 0.0006, 0.3336, 0.0534], ["C", 0.1667, 0.5, 0.0672], ["C", 0.3333, 0.8333, 0.0672], ["C", 0.1667, 1.0, 0.0672], ["C", 0.3333, 0.3333, 0.0672], ["C", 0.5, 0.6667, 0.0672], ["C", 0.5, 0.1667, 0.0672], ["C", 0.6667, 0.5, 0.0672], ["C", 0.8333, 0.8333, 0.0672], ["C", 0.6667, 1.0, 0.0672], ["C", 0.8333, 0.3333, 0.0672], ["C", 0.0, 0.6667, 0.0672], ["C", 0.0, 0.1667, 0.0672], ["Si", 0.1667, 0.5, 0.1077], ["Si", 0.3333, 0.8333, 0.1077], ["Si", 0.1667, 1.0, 0.1077], ["Si", 0.3333, 0.3333, 0.1077], ["Si", 0.5, 0.6667, 0.1077], ["Si", 0.5, 0.1667, 0.1077], ["Si", 0.6667, 0.5, 0.1077], ["Si", 0.8333, 0.8333, 0.1077], ["Si", 0.6667, 1.0, 0.1077], ["Si", 0.8333, 0.3333, 0.1077], ["Si", 0.0, 0.6667, 0.1077], ["Si", 0.0, 0.1667, 0.1077], ["C", 0.1667, 0.6667, 0.1211], ["C", 0.3333, 0.0, 0.1211], ["C", 0.1667, 0.1667, 0.1211], ["C", 0.3333, 0.5, 0.1211], ["C", 0.5, 0.8333, 0.1211], ["C", 0.5, 0.3333, 0.1211], ["C", 0.6667, 0.6667, 0.1211], ["C", 0.8333, 0.0, 0.1211], ["C", 0.6667, 0.1667, 0.1211], ["C", 0.8333, 0.5, 0.1211], ["C", 0.0, 0.8333, 0.1211], ["C", 0.0, 0.3333, 0.1211], ["Si", 0.1667, 0.6667, 0.1615], ["Si", 0.3333, 0.0, 0.1615], ["Si", 0.1667, 0.1667, 0.1615], ["Si", 0.3333, 0.5, 0.1615], ["Si", 0.5, 0.8333, 0.1615], ["Si", 0.5, 0.3333, 0.1615], ["Si", 0.6667, 0.6667, 0.1615], ["Si", 0.8333, 0.0, 0.1615], ["Si", 0.6667, 0.1667, 0.1615], ["Si", 0.8333, 0.5, 0.1615], ["Si", 0.0, 0.8333, 0.1615], ["Si", 0.0, 0.3333, 0.1615], ["C", 1.0, 0.5, 0.1748], ["C", 0.1667, 0.8333, 0.1748], ["C", 0.0, 0.0, 0.1748], ["C", 0.1667, 0.3333, 0.1748], ["C", 0.3333, 0.6667, 0.1748], ["C", 0.3333, 0.1667, 0.1748], ["C", 0.5, 0.5, 0.1748], ["C", 0.6667, 0.8333, 0.1748], ["C", 0.5, 1.0, 0.1748], ["C", 0.6667, 0.3333, 0.1748], ["C", 0.8333, 0.6667, 0.1748], ["C", 0.8333, 0.1667, 0.1748], ["Si", 1.0, 0.5, 0.2153], ["Si", 0.1667, 0.8333, 0.2153], ["Si", 0.0, 0.0, 0.2153], ["Si", 0.1667, 0.3333, 0.2153], ["Si", 0.3333, 0.6667, 0.2153], ["Si", 0.3333, 0.1667, 0.2153], ["Si", 0.5, 0.5, 0.2153], ["Si", 0.6667, 0.8333, 0.2153], ["Si", 0.5, 1.0, 0.2153], ["Si", 0.6667, 0.3333, 0.2153], ["Si", 0.8333, 0.6667, 0.2153], ["Si", 0.8333, 0.1667, 0.2153], ["C", 0.1667, 0.6667, 0.2288], ["C", 0.3333, 0.0, 0.2288], ["C", 0.1667, 0.1667, 0.2288], ["C", 0.3333, 0.5, 0.2288], ["C", 0.5, 0.8333, 0.2288], ["C", 0.5, 0.3333, 0.2288], ["C", 0.6667, 0.6667, 0.2288], ["C", 0.8333, 0.0, 0.2288], ["C", 0.6667, 0.1667, 0.2288], ["C", 0.8333, 0.5, 0.2288], ["C", 0.0, 0.8333, 0.2288], ["C", 0.0, 0.3333, 0.2288], ["H", 0.1667, 0.6667, 0.2517], ["H", 0.3333, 0.0, 0.2517], ["H", 0.1667, 0.1667, 0.2517], ["H", 0.3333, 0.5, 0.2517], ["H", 0.5, 0.8333, 0.2517], ["H", 0.5, 0.3333, 0.2517], ["H", 0.6667, 0.6667, 0.2517], ["H", 0.8333, 0.0, 0.2517], ["H", 0.6667, 0.1667, 0.2517], ["H", 0.8333, 0.5, 0.2517], ["H", 0.0, 0.8333, 0.2517], ["H", 0.0, 0.3333, 0.2517], ["O", 0.5012, 0.9081, 0.7126], ["Ta", 0.9155, 0.1266, 0.8117], ["Ta", 0.9389, 0.6694, 0.8767], ["O", 0.6848, 0.3414, 0.9652], ["O", 0.565, 0.0714, 0.8178], ["O", 0.9872, 0.9948, 0.6204], ["O", 0.2242, 0.5643, 0.8271], ["O", 0.9039, 0.3833, 0.734], ["Ta", 0.9683, 0.2807, 0.7529], ["O", 0.9375, 0.1, 0.9062], ["O", 0.9807, 0.0783, 0.8463], ["O", 0.9857, 0.4972, 0.9645], ["O", 0.474, 0.4724, 0.6218], ["O", 0.9542, 0.582, 0.7917], ["Ta", 0.5711, 0.4268, 0.8538], ["Ta", 0.8304, 0.4568, 0.9376], ["O", 0.7449, 0.9514, 0.8101], ["Ta", 0.2991, 0.9499, 0.6491], ["O", 0.6617, 0.3487, 0.7645], ["O", 0.6849, 0.8435, 0.6224], ["O", 0.9623, 0.5523, 0.672], ["Ta", 0.5393, 0.2027, 0.7933], ["O", 0.6342, 0.6659, 0.7169], ["O", 0.3489, 0.5973, 0.7297], ["Ta", 0.45, 0.5192, 0.71], ["O", 0.6981, 0.8924, 0.8669], ["O", 0.6863, 0.8292, 0.9655], ["O", 0.6923, 0.5121, 0.9202], ["O", 0.4248, 0.1385, 0.6698], ["O", 0.1828, 0.8293, 0.9633], ["Ba", 0.1973, 0.0925, 0.7461], ["O", 0.5155, 0.6375, 0.9169], ["Ta", 0.841, 0.8689, 0.6478], ["O", 0.4823, 0.2764, 0.8785], ["O", 0.3296, 0.8112, 0.665], ["O", 0.0885, 0.4276, 0.7798], ["O", 0.3644, 0.1884, 0.7919], ["Ba", 0.6171, 0.1197, 0.8812], ["O", 0.884, 0.6313, 0.7282], ["O", 0.8107, 0.3262, 0.9117], ["O", 0.8259, 0.1542, 0.9655], ["O", 0.0097, 0.5966, 0.8496], ["Ta", 0.499, 0.3121, 0.6488], ["Ta", 0.6763, 0.6589, 0.9377], ["O", 0.9757, 0.6304, 0.9126], ["Ta", 0.3079, 0.4844, 0.6456], ["O", 0.1071, 0.2731, 0.7244], ["Ta", 0.0417, 0.4937, 0.8157], ["Ta", 0.5898, 0.9472, 0.7862], ["O", 0.9315, 0.9087, 0.7275], ["O", 0.6609, 0.8881, 0.7539], ["O", 0.7459, 0.5975, 0.8661], ["O", 0.8278, 0.2225, 0.621], ["Ta", 0.757, 0.8869, 0.7195], ["O", 0.3234, 0.6325, 0.6209], ["Ta", 0.8098, 0.0093, 0.9399], ["Ba", 0.3995, 0.5201, 0.7867], ["O", 0.728, 0.8908, 0.6784], ["Ta", 0.9942, 0.2188, 0.6891], ["O", 0.4182, 0.3686, 0.7329], ["Ta", 0.3446, 0.7445, 0.7029], ["Ba", 0.6352, 0.1929, 0.7156], ["O", 0.8474, 0.2597, 0.6746], ["Ta", 0.3358, 0.842, 0.9404], ["O", 0.3538, 0.9502, 0.909], ["O", 0.1425, 0.8963, 0.6755], ["O", 0.8398, 0.1086, 0.7196], ["O", 0.3392, 0.1679, 0.9639], ["O", 0.8302, 0.7023, 0.6219], ["O", 0.1759, 0.7439, 0.7152], ["O", 0.2825, 0.6634, 0.9181], ["O", 0.6759, 0.3833, 0.669], ["O", 0.4104, 0.3969, 0.6721], ["O", 0.6451, 0.9691, 0.9214], ["Ta", 0.8078, 0.5477, 0.7646], ["O", 0.169, 0.8491, 0.6189], ["O", 0.347, 0.6811, 0.9673], ["O", 0.9288, 0.3002, 0.8291], ["O", 0.4526, 0.4907, 0.8409], ["O", 0.1782, 0.3389, 0.6192], ["O", 0.4033, 0.6262, 0.677], ["O", 0.4427, 0.7755, 0.7961], ["O", 0.9819, 0.01, 0.963], ["Ta", 0.8393, 0.3819, 0.6465], ["O", 0.5107, 0.0557, 0.7647], ["O", 0.2646, 0.3972, 0.9075], ["O", 0.9923, 0.07, 0.6707], ["O", 0.4981, 0.5245, 0.9644], ["O", 0.3489, 0.1729, 0.6208], ["O", 0.6318, 0.3572, 0.8234], ["O", 0.8604, 0.7453, 0.675], ["O", 0.8117, 0.8266, 0.9161], ["O", 0.0079, 0.8675, 0.8731], ["O", 0.4676, 0.0001, 0.6215], ["Ba", 0.4115, 0.6856, 0.8672], ["O", 0.1441, 0.3946, 0.6705], ["O", 0.8161, 0.6505, 0.9658], ["Ta", 0.9956, 0.7095, 0.694], ["Ta", 0.8801, 0.9548, 0.878], ["O", 0.7057, 0.6237, 0.7781], ["O", 0.662, 0.3451, 0.6195], ["O", 0.8091, 0.1733, 0.7787], ["O", 0.1944, 0.3729, 0.9643], ["Ba", 0.2394, 0.1405, 0.9172], ["Ta", 0.3247, 0.5217, 0.9367], ["O", 0.9858, 0.5042, 0.6198], ["O", 0.4847, 0.9774, 0.9654], ["O", 0.0417, 0.1504, 0.7826]]}, "structure_after_r2scan": {"lattice_angstrom": [[9.228, 5.328, 0.0], [-9.228, 5.328, 0.0], [0.0, 0.0, 46.772]], "sites_fractional": [["Si", 0.9984, 0.5011, 0.5852], ["Si", 0.1648, 0.8343, 0.5848], ["Si", 0.9975, 0.9989, 0.5857], ["Si", 0.1656, 0.3319, 0.5845], ["Si", 0.3322, 0.6614, 0.5861], ["Si", 0.3338, 0.1654, 0.5853], ["Si", 0.4973, 0.4967, 0.5853], ["Si", 0.668, 0.8349, 0.5872], ["Si", 0.4936, 0.998, 0.5874], ["Si", 0.6659, 0.3339, 0.5838], ["Si", 0.8317, 0.6714, 0.5868], ["Si", 0.8315, 0.1741, 0.5871], ["C", 0.1672, 0.6667, 0.5731], ["C", 0.3314, 0.9996, 0.5718], ["C", 0.166, 0.1649, 0.5728], ["C", 0.3329, 0.4981, 0.5715], ["C", 0.4988, 0.8325, 0.5744], ["C", 0.4991, 0.3328, 0.5719], ["C", 0.6632, 0.666, 0.573], ["C", 0.8321, 0.0045, 0.5735], ["C", 0.6623, 0.1646, 0.5728], ["C", 0.8323, 0.5031, 0.5726], ["C", 0.9983, 0.8332, 0.572], ["C", 0.9997, 0.3347, 0.5724], ["Si", 0.1669, 0.6665, 0.5322], ["Si", 0.3331, 0.0001, 0.5319], ["Si", 0.1665, 0.1658, 0.5321], ["Si", 0.3336, 0.5, 0.5317], ["Si", 0.4999, 0.8332, 0.5329], ["Si", 0.4997, 0.3332, 0.5316], ["Si", 0.6658, 0.6665, 0.5324], ["Si", 0.8328, 0.0011, 0.5327], ["Si", 0.6656, 0.1654, 0.5323], ["Si", 0.8333, 0.5011, 0.5321], ["Si", 0.9995, 0.8331, 0.532], ["Si", 0.9997, 0.3332, 0.5321], ["C", 0.1667, 0.5, 0.5187], ["C", 0.3333, 0.8333, 0.5187], ["C", 0.1667, 1.0, 0.5187], ["C", 0.3333, 0.3333, 0.5187], ["C", 0.5, 0.6667, 0.5187], ["C", 0.5, 0.1667, 0.5187], ["C", 0.6667, 0.5, 0.5187], ["C", 0.8333, 0.8333, 0.5187], ["C", 0.6667, 1.0, 0.5187], ["C", 0.8333, 0.3333, 0.5187], ["C", 0.0, 0.6667, 0.5187], ["C", 0.0, 0.1667, 0.5187], ["Si", 0.1667, 0.5, 0.4782], ["Si", 0.3333, 0.8333, 0.4782], ["Si", 0.1667, 1.0, 0.4782], ["Si", 0.3333, 0.3333, 0.4782], ["Si", 0.5, 0.6667, 0.4782], ["Si", 0.5, 0.1667, 0.4782], ["Si", 0.6667, 0.5, 0.4782], ["Si", 0.8333, 0.8333, 0.4782], ["Si", 0.6667, 1.0, 0.4782], ["Si", 0.8333, 0.3333, 0.4782], ["Si", 0.0, 0.6667, 0.4782], ["Si", 0.0, 0.1667, 0.4782], ["C", 0.1667, 0.6667, 0.4648], ["C", 0.3333, 0.0, 0.4648], ["C", 0.1667, 0.1667, 0.4648], ["C", 0.3333, 0.5, 0.4648], ["C", 0.5, 0.8333, 0.4648], ["C", 0.5, 0.3333, 0.4648], ["C", 0.6667, 0.6667, 0.4648], ["C", 0.8333, 0.0, 0.4648], ["C", 0.6667, 0.1667, 0.4648], ["C", 0.8333, 0.5, 0.4648], ["C", 0.0, 0.8333, 0.4648], ["C", 0.0, 0.3333, 0.4648], ["Si", 0.1667, 0.6667, 0.4244], ["Si", 0.3333, 0.0, 0.4244], ["Si", 0.1667, 0.1667, 0.4244], ["Si", 0.3333, 0.5, 0.4244], ["Si", 0.5, 0.8333, 0.4244], ["Si", 0.5, 0.3333, 0.4244], ["Si", 0.6667, 0.6667, 0.4244], ["Si", 0.8333, 0.0, 0.4244], ["Si", 0.6667, 0.1667, 0.4244], ["Si", 0.8333, 0.5, 0.4244], ["Si", 0.0, 0.8333, 0.4244], ["Si", 0.0, 0.3333, 0.4244], ["C", 1.0, 0.5, 0.4111], ["C", 0.1667, 0.8333, 0.4111], ["C", 0.0, 0.0, 0.4111], ["C", 0.1667, 0.3333, 0.4111], ["C", 0.3333, 0.6667, 0.4111], ["C", 0.3333, 0.1667, 0.4111], ["C", 0.5, 0.5, 0.4111], ["C", 0.6667, 0.8333, 0.4111], ["C", 0.5, 1.0, 0.4111], ["C", 0.6667, 0.3333, 0.4111], ["C", 0.8333, 0.6667, 0.4111], ["C", 0.8333, 0.1667, 0.4111], ["Si", 1.0, 0.5, 0.3706], ["Si", 0.1667, 0.8333, 0.3706], ["Si", 0.0, 0.0, 0.3706], ["Si", 0.1667, 0.3333, 0.3706], ["Si", 0.3333, 0.6667, 0.3706], ["Si", 0.3333, 0.1667, 0.3706], ["Si", 0.5, 0.5, 0.3706], ["Si", 0.6667, 0.8333, 0.3706], ["Si", 0.5, 1.0, 0.3706], ["Si", 0.6667, 0.3333, 0.3706], ["Si", 0.8333, 0.6667, 0.3706], ["Si", 0.8333, 0.1667, 0.3706], ["C", 0.1667, 0.6667, 0.3571], ["C", 0.3333, 0.0, 0.3571], ["C", 0.1667, 0.1667, 0.3571], ["C", 0.3333, 0.5, 0.3571], ["C", 0.5, 0.8333, 0.3571], ["C", 0.5, 0.3333, 0.3571], ["C", 0.6667, 0.6667, 0.3571], ["C", 0.8333, 0.0, 0.3571], ["C", 0.6667, 0.1667, 0.3571], ["C", 0.8333, 0.5, 0.3571], ["C", 0.0, 0.8333, 0.3571], ["C", 0.0, 0.3333, 0.3571], ["H", 0.1667, 0.6667, 0.3342], ["H", 0.3333, 0.0, 0.3342], ["H", 0.1667, 0.1667, 0.3342], ["H", 0.3333, 0.5, 0.3342], ["H", 0.5, 0.8333, 0.3342], ["H", 0.5, 0.3333, 0.3342], ["H", 0.6667, 0.6667, 0.3342], ["H", 0.8333, 0.0, 0.3342], ["H", 0.6667, 0.1667, 0.3342], ["H", 0.8333, 0.5, 0.3342], ["H", 0.0, 0.8333, 0.3342], ["H", 0.0, 0.3333, 0.3342], ["Si", 0.9983, 0.4979, 0.9997], ["Si", 0.1698, 0.8329, 0.9992], ["Si", 0.0002, 0.0032, 0.998], ["Si", 0.1712, 0.3378, 0.9992], ["Si", 0.3371, 0.6679, 0.0023], ["Si", 0.3343, 0.1665, 0.9981], ["Si", 0.4997, 0.5007, 0.0006], ["Si", 0.6707, 0.8318, 0.0015], ["Si", 0.499, 0.9974, 0.0005], ["Si", 0.6672, 0.3329, 0.0003], ["Si", 0.8332, 0.6632, 0.001], ["Si", 0.833, 0.1649, 0.0007], ["C", 0.1665, 0.6653, 0.0131], ["C", 0.3334, 0.9993, 0.0132], ["C", 0.1674, 0.1682, 0.0121], ["C", 0.3352, 0.5007, 0.0143], ["C", 0.5044, 0.8342, 0.0142], ["C", 0.5007, 0.334, 0.0127], ["C", 0.6675, 0.6649, 0.0141], ["C", 0.8346, 0.9998, 0.014], ["C", 0.666, 0.1654, 0.0131], ["C", 0.8342, 0.4987, 0.0142], ["C", 0.002, 0.8344, 0.0114], ["C", 0.0011, 0.3328, 0.0126], ["Si", 0.1661, 0.6663, 0.0537], ["Si", 0.333, 0.9999, 0.0535], ["Si", 0.1665, 0.1668, 0.0529], ["Si", 0.3335, 0.4996, 0.0542], ["Si", 0.5012, 0.8338, 0.0542], ["Si", 0.4999, 0.3334, 0.0534], ["Si", 0.6665, 0.666, 0.0542], ["Si", 0.8338, 0.0001, 0.0539], ["Si", 0.6662, 0.1662, 0.0537], ["Si", 0.8334, 0.4996, 0.054], ["Si", 0.0009, 0.8341, 0.053], ["Si", 0.0003, 0.3331, 0.0534], ["C", 0.1667, 0.5, 0.0672], ["C", 0.3333, 0.8333, 0.0672], ["C", 0.1667, 1.0, 0.0672], ["C", 0.3333, 0.3333, 0.0672], ["C", 0.5, 0.6667, 0.0672], ["C", 0.5, 0.1667, 0.0672], ["C", 0.6667, 0.5, 0.0672], ["C", 0.8333, 0.8333, 0.0672], ["C", 0.6667, 1.0, 0.0672], ["C", 0.8333, 0.3333, 0.0672], ["C", 0.0, 0.6667, 0.0672], ["C", 0.0, 0.1667, 0.0672], ["Si", 0.1667, 0.5, 0.1077], ["Si", 0.3333, 0.8333, 0.1077], ["Si", 0.1667, 1.0, 0.1077], ["Si", 0.3333, 0.3333, 0.1077], ["Si", 0.5, 0.6667, 0.1077], ["Si", 0.5, 0.1667, 0.1077], ["Si", 0.6667, 0.5, 0.1077], ["Si", 0.8333, 0.8333, 0.1077], ["Si", 0.6667, 1.0, 0.1077], ["Si", 0.8333, 0.3333, 0.1077], ["Si", 0.0, 0.6667, 0.1077], ["Si", 0.0, 0.1667, 0.1077], ["C", 0.1667, 0.6667, 0.1211], ["C", 0.3333, 0.0, 0.1211], ["C", 0.1667, 0.1667, 0.1211], ["C", 0.3333, 0.5, 0.1211], ["C", 0.5, 0.8333, 0.1211], ["C", 0.5, 0.3333, 0.1211], ["C", 0.6667, 0.6667, 0.1211], ["C", 0.8333, 0.0, 0.1211], ["C", 0.6667, 0.1667, 0.1211], ["C", 0.8333, 0.5, 0.1211], ["C", 0.0, 0.8333, 0.1211], ["C", 0.0, 0.3333, 0.1211], ["Si", 0.1667, 0.6667, 0.1615], ["Si", 0.3333, 0.0, 0.1615], ["Si", 0.1667, 0.1667, 0.1615], ["Si", 0.3333, 0.5, 0.1615], ["Si", 0.5, 0.8333, 0.1615], ["Si", 0.5, 0.3333, 0.1615], ["Si", 0.6667, 0.6667, 0.1615], ["Si", 0.8333, 0.0, 0.1615], ["Si", 0.6667, 0.1667, 0.1615], ["Si", 0.8333, 0.5, 0.1615], ["Si", 0.0, 0.8333, 0.1615], ["Si", 0.0, 0.3333, 0.1615], ["C", 1.0, 0.5, 0.1748], ["C", 0.1667, 0.8333, 0.1748], ["C", 0.0, 0.0, 0.1748], ["C", 0.1667, 0.3333, 0.1748], ["C", 0.3333, 0.6667, 0.1748], ["C", 0.3333, 0.1667, 0.1748], ["C", 0.5, 0.5, 0.1748], ["C", 0.6667, 0.8333, 0.1748], ["C", 0.5, 1.0, 0.1748], ["C", 0.6667, 0.3333, 0.1748], ["C", 0.8333, 0.6667, 0.1748], ["C", 0.8333, 0.1667, 0.1748], ["Si", 1.0, 0.5, 0.2153], ["Si", 0.1667, 0.8333, 0.2153], ["Si", 0.0, 0.0, 0.2153], ["Si", 0.1667, 0.3333, 0.2153], ["Si", 0.3333, 0.6667, 0.2153], ["Si", 0.3333, 0.1667, 0.2153], ["Si", 0.5, 0.5, 0.2153], ["Si", 0.6667, 0.8333, 0.2153], ["Si", 0.5, 1.0, 0.2153], ["Si", 0.6667, 0.3333, 0.2153], ["Si", 0.8333, 0.6667, 0.2153], ["Si", 0.8333, 0.1667, 0.2153], ["C", 0.1667, 0.6667, 0.2288], ["C", 0.3333, 0.0, 0.2288], ["C", 0.1667, 0.1667, 0.2288], ["C", 0.3333, 0.5, 0.2288], ["C", 0.5, 0.8333, 0.2288], ["C", 0.5, 0.3333, 0.2288], ["C", 0.6667, 0.6667, 0.2288], ["C", 0.8333, 0.0, 0.2288], ["C", 0.6667, 0.1667, 0.2288], ["C", 0.8333, 0.5, 0.2288], ["C", 0.0, 0.8333, 0.2288], ["C", 0.0, 0.3333, 0.2288], ["H", 0.1667, 0.6667, 0.2517], ["H", 0.3333, 0.0, 0.2517], ["H", 0.1667, 0.1667, 0.2517], ["H", 0.3333, 0.5, 0.2517], ["H", 0.5, 0.8333, 0.2517], ["H", 0.5, 0.3333, 0.2517], ["H", 0.6667, 0.6667, 0.2517], ["H", 0.8333, 0.0, 0.2517], ["H", 0.6667, 0.1667, 0.2517], ["H", 0.8333, 0.5, 0.2517], ["H", 0.0, 0.8333, 0.2517], ["H", 0.0, 0.3333, 0.2517], ["O", 0.5082, 0.8818, 0.7141], ["Ta", 0.928, 0.1003, 0.8124], ["Ta", 0.9699, 0.6525, 0.8751], ["O", 0.6809, 0.3367, 0.9654], ["O", 0.5732, 0.0333, 0.8182], ["O", 0.988, 0.9879, 0.6204], ["O", 0.2409, 0.5094, 0.8262], ["O", 0.9027, 0.3571, 0.7378], ["Ta", 0.9747, 0.2526, 0.7537], ["O", 0.9348, 0.0881, 0.9057], ["O", 0.9918, 0.0595, 0.8475], ["O", 0.9821, 0.4902, 0.9647], ["O", 0.479, 0.4706, 0.6214], ["O", 0.9632, 0.5444, 0.7922], ["Ta", 0.5837, 0.3992, 0.8549], ["Ta", 0.8264, 0.4442, 0.9375], ["O", 0.7618, 0.9211, 0.8107], ["Ta", 0.3018, 0.9347, 0.6499], ["O", 0.6614, 0.3099, 0.7652], ["O", 0.6869, 0.838, 0.6221], ["O", 0.969, 0.5375, 0.6732], ["Ta", 0.5414, 0.1601, 0.7931], ["O", 0.6357, 0.6415, 0.7166], ["O", 0.349, 0.5746, 0.7296], ["Ta", 0.4503, 0.497, 0.7098], ["O", 0.7013, 0.8692, 0.8673], ["O", 0.6892, 0.8247, 0.9659], ["O", 0.6963, 0.5085, 0.9197], ["O", 0.4275, 0.1242, 0.6701], ["O", 0.1847, 0.8262, 0.9633], ["Ba", 0.201, 0.0623, 0.7444], ["O", 0.5173, 0.6315, 0.9172], ["Ta", 0.842, 0.8533, 0.6466], ["O", 0.4844, 0.2567, 0.8806], ["O", 0.3365, 0.7995, 0.6659], ["O", 0.0995, 0.3976, 0.7797], ["O", 0.3624, 0.135, 0.7905], ["Ba", 0.6135, 0.094, 0.8816], ["O", 0.8863, 0.5998, 0.7284], ["O", 0.8012, 0.3069, 0.9127], ["O", 0.8254, 0.1493, 0.9655], ["O", 0.0664, 0.596, 0.8493], ["Ta", 0.5045, 0.2969, 0.6487], ["Ta", 0.6773, 0.6521, 0.9383], ["O", 0.9828, 0.6095, 0.912], ["Ta", 0.3193, 0.4788, 0.6445], ["O", 0.1113, 0.2487, 0.7249], ["Ta", 0.061, 0.4662, 0.8167], ["Ta", 0.6041, 0.9126, 0.7869], ["O", 0.9392, 0.8743, 0.7251], ["O", 0.6773, 0.8578, 0.7543], ["O", 0.7788, 0.5478, 0.8642], ["O", 0.8294, 0.2115, 0.6214], ["Ta", 0.766, 0.8622, 0.7186], ["O", 0.3291, 0.6291, 0.6211], ["Ta", 0.8119, 0.0047, 0.9402], ["Ba", 0.417, 0.4859, 0.7872], ["O", 0.7285, 0.8663, 0.6782], ["Ta", 0.0047, 0.2023, 0.6887], ["O", 0.4191, 0.346, 0.7326], ["Ta", 0.3471, 0.7247, 0.7037], ["Ba", 0.6404, 0.1643, 0.7148], ["O", 0.8617, 0.2489, 0.6754], ["Ta", 0.3378, 0.8356, 0.9411], ["O", 0.3514, 0.9406, 0.9092], ["O", 0.1507, 0.8852, 0.6772], ["O", 0.8469, 0.0828, 0.7198], ["O", 0.3375, 0.1662, 0.9643], ["O", 0.8291, 0.6924, 0.6212], ["O", 0.181, 0.7302, 0.7157], ["O", 0.2825, 0.6551, 0.918], ["O", 0.6808, 0.3595, 0.6698], ["O", 0.4221, 0.387, 0.6715], ["O", 0.6414, 0.9555, 0.9226], ["Ta", 0.8188, 0.5067, 0.7645], ["O", 0.1693, 0.8407, 0.6196], ["O", 0.3487, 0.6775, 0.9673], ["O", 0.938, 0.2765, 0.8295], ["O", 0.4821, 0.4824, 0.8425], ["O", 0.1778, 0.3362, 0.6193], ["O", 0.4064, 0.6113, 0.6771], ["O", 0.4589, 0.7399, 0.7972], ["O", 0.9823, 0.0082, 0.9633], ["Ta", 0.8448, 0.3686, 0.6469], ["O", 0.5247, 0.0174, 0.7648], ["O", 0.2681, 0.3902, 0.9076], ["O", 0.9945, 0.0483, 0.671], ["O", 0.4989, 0.5206, 0.9647], ["O", 0.3533, 0.1716, 0.6208], ["O", 0.6178, 0.3085, 0.8245], ["O", 0.867, 0.7285, 0.6737], ["O", 0.8154, 0.8213, 0.9175], ["O", 0.0044, 0.8424, 0.8742], ["O", 0.4698, 0.9941, 0.6218], ["Ba", 0.4091, 0.6583, 0.8667], ["O", 0.1607, 0.3733, 0.6716], ["O", 0.8153, 0.6443, 0.966], ["Ta", 0.9967, 0.6951, 0.6949], ["Ta", 0.8824, 0.9353, 0.8791], ["O", 0.7198, 0.5842, 0.7788], ["O", 0.6671, 0.3402, 0.6197], ["O", 0.8184, 0.1434, 0.7801], ["O", 0.1934, 0.3701, 0.9645], ["Ba", 0.2405, 0.1319, 0.9179], ["Ta", 0.3254, 0.5156, 0.9368], ["O", 0.985, 0.4973, 0.6201], ["O", 0.4841, 0.9747, 0.9656], ["O", 0.0522, 0.1214, 0.7829]]}, "definitions": "The barrier for holes is the channel's valence edge less the insulator's, and that for electrons is the insulator's conduction edge less the channel's. By our own rule, the glass's valence edge passes over one filled level for every 20 anions, which in oxides usually puts it 0.2 to 0.7 eV under the highest, and with nitrogen can put it further. Its conduction edge passes over up to as many empty levels that are spread over fewer than ten atoms.", "run_times": ["r²SCAN and HSE06 on the channel's crystal (8 atoms): 8 s on 16 vCPUs (Intel Xeon).", "melt, quench and vibrations of the glass with PET-MAD, 6 runs (96 atoms): 2,279 to 2,693 s each on 4 vCPUs (AMD EPYC).", "r²SCAN relaxation of the glass in the DFT code, 6 runs (96 atoms): 522 to 779 s each on 16 vCPUs (AMD EPYC, Intel Xeon).", "levels of the glass in the DFT code, once with HSE06 and twice with dielectric-dependent PBE0, 6 runs (96 atoms): 203 to 395 s each on 16 vCPUs (AMD EPYC).", "melt and quench of the insulator on the channel with PET-MAD, 10 runs (276 atoms): 1,232 to 2,507 s each on 16 vCPUs (AMD EPYC).", "r²SCAN relaxation of the stack in the DFT code, 10 runs (372 atoms): 193 to 545 s each on 16 vCPUs (AMD EPYC, Intel Xeon)."]}